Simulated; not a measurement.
{"formula": "K2Co(C2O4)2·6H2O", "space_group": "P2_1/c", "property": "band gap", "method": {"name": "HSE06, without phonons or spin–orbit coupling", "program": "dft", "known_error": "In our tests on 44 magnetic insulators of 3d metals, HSE06 missed the measured gap, mostly an edge of absorption, by 0.7 eV on average, and was usually too wide."}, "notes": ["The least direct gap is taken within one spin.", "Excitations within a partly filled d shell can absorb light far below this gap.", "Coordinates of k are in the reciprocal axes of the conventional cell.", "The remaining notes are on the crystal's structure and ground state.", "r²SCAN+U+rVV10 can choose the wrong magnetic order, or give one to a crystal that really has none."], "caution": "The crystal's structure or ground state is in some doubt; see the notes after the results.", "values": {"band_gap_eV": 4.49, "gap_type": "between opposite spins", "valence_top_at": "zone-boundary point k = (0, 0.5, 0.5)", "conduction_bottom_at": "zone-boundary point k = (0.5, 0.5, −0.5)", "least_direct_gap_eV": 4.51, "least_direct_gap_at": "zone-boundary point k = (0.5, 0.5, −0.5)", "sizes_of_the_largest_moments_within_atomic_spheres_μB": {"Co": 2.64}}, "structure": {"cell": {"a": 8.613, "b": 6.666, "c": 13.172, "beta": 119.54}, "sites": [["K", "4e", 0.3141, 0.1598, 0.3769], ["Co", "2a", 0, 0, 0], ["H", "4e", 0.0665, 0.5074, 0.2719], ["H", "4e", 0.0605, 0.5706, 0.156], ["H", "4e", 0.2234, 0.2132, 0.618], ["H", "4e", 0.3307, 0.0866, 0.1487], ["H", "4e", 0.4083, 0.4981, 0.2362], ["H", "4e", 0.4224, 0.5862, 0.3519], ["C", "4e", 0.2315, 0.6689, 0.0435], ["C", "4e", 0.2568, 0.6952, 0.4571], ["O", "4e", 0.0077, 0.0211, 0.6885], ["O", "4e", 0.1191, 0.7289, 0.072], ["O", "4e", 0.1653, 0.5352, 0.4262], ["O", "4e", 0.2178, 0.147, 0.1379], ["O", "4e", 0.3234, 0.5131, 0.0805], ["O", "4e", 0.365, 0.7493, 0.4258], ["O", "4e", 0.4745, 0.0136, 0.8213]], "relaxed_in": "r²SCAN+U+rVV10 (U = 2.3 eV on Co)", "starting_structure": "a calculated one from the Materials Project"}, "ground_state": {"method": "r²SCAN+U+rVV10", "program": "dft", "energy_above_hull_meV_per_atom": 39, "band_gap_eV": 3.44, "magnetic_order": "ferromagnetic", "kind_of_order_is_decided_in_this_method": false}, "notes_on_the_results": {"notes": ["The valence top is in the minority spin, and the conduction bottom in the other.", "The remaining notes are on the crystal's structure and ground state.", "The magnetic order is undecided, since the lowest states are too close to rank with confidence."]}, "run_times": {"this_property": ["HSE06 single point with band energies (66 atoms, 12 k-points, bands at 6 k-points, spin-polarised): 92 s on 32 vCPUs (AMD EPYC)."]}}